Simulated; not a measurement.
{"formula": "Cs3Cu3Ta2S8", "space_group": "C2", "property": "electric field gradients and quadrupole couplings", "method": {"name": "r²SCAN+rVV10", "program": "dft", "known_error": "In our tests on 74 crystals, 83 quadrupole couplings of various elements lay typically 10% from the measured ones, and within 25% four times in five, though small ones can be far off."}, "notes": ["The gradients are for atoms at rest. Vzz is the tensor's principal value of largest size. A coupling is the size of eQVzz/h, for the isotope's tabulated quadrupole moment Q (Stone, IAEA, INDC(NDS)-0833, 2021). A site's number counts its element's sites in the structure's order.", "Spin–orbit coupling is left out, which can move the gradients at and beside Ta. In our tests it moved some heavy elements' by next to nothing, and Bi's in Bi₂Se₃ by over half.", "The remaining notes are on the crystal's structure and ground state.", "r²SCAN+rVV10 puts Cu's and Ag's filled d levels too high, so such a compound's gap is typically 0.6 to 1.1 eV too narrow, and can close."], "caution": "Some of these results are doubtful; see the notes after them.", "values": {"sites": {"Cs1": {"Vzz_1e21_V_per_m2": -7.53, "asymmetry": 0.06, "isotope": "133Cs", "quadrupole_coupling_size_MHz": 0.625, "highest_NQR_line_MHz": 0.134}, "Cs2": {"Vzz_1e21_V_per_m2": 5.27, "asymmetry": 0.59, "isotope": "133Cs", "quadrupole_coupling_size_MHz": 0.437, "highest_NQR_line_MHz": 0.09}, "Cu1": {"Vzz_1e21_V_per_m2": 1.14, "asymmetry": 0.86, "Vzz_axis": "at 65° to its shortest bond (to S)", "isotope": "63Cu", "quadrupole_coupling_size_MHz": 6.07, "highest_NQR_line_MHz": 3.39}, "Cu2": {"Vzz_1e21_V_per_m2": -1.67, "asymmetry": 0.6, "Vzz_axis": "at 32° to its shortest bond (to S)", "isotope": "63Cu", "quadrupole_coupling_size_MHz": 8.88, "highest_NQR_line_MHz": 4.7}, "Ta": {"Vzz_1e21_V_per_m2": -10.7, "asymmetry": 0.94, "isotope": "181Ta", "quadrupole_coupling_size_MHz": 821, "highest_NQR_line_MHz": 159}, "S1": {"Vzz_1e21_V_per_m2": 4.07, "asymmetry": 0.51, "isotope": "33S", "quadrupole_coupling_size_MHz": 6.82, "highest_NQR_line_MHz": 3.55}, "S2": {"Vzz_1e21_V_per_m2": 4.44, "asymmetry": 0.36, "isotope": "33S", "quadrupole_coupling_size_MHz": 7.45, "highest_NQR_line_MHz": 3.81}, "S3": {"Vzz_1e21_V_per_m2": 4.72, "asymmetry": 0.23, "isotope": "33S", "quadrupole_coupling_size_MHz": 7.92, "highest_NQR_line_MHz": 4.0}, "S4": {"Vzz_1e21_V_per_m2": 5.27, "asymmetry": 0.07, "isotope": "33S", "quadrupole_coupling_size_MHz": 8.85, "highest_NQR_line_MHz": 4.43}}}, "structure": {"cell": {"a": 20.218, "b": 5.557, "c": 7.769, "beta": 98.82}, "sites": [["Cs", "2a", 0, 0, 0], ["Cs", "4c", 0.1721, 0.526, 0.1985], ["Cu", "2b", 0, 0.2665, 0.5], ["Cu", "4c", 0.125, 0.7732, 0.6786], ["Ta", "4c", 0.1292, 0.2735, 0.685], ["S", "4c", 0.0405, 0.5091, 0.7396], ["S", "4c", 0.0914, 0.037, 0.4456], ["S", "4c", 0.163, 0.0221, 0.913], ["S", "4c", 0.2134, 0.5235, 0.6417]], "relaxed_in": "r²SCAN+rVV10", "starting_structure": "a calculated one from the Open Quantum Materials Database"}, "ground_state": {"method": "r²SCAN+rVV10", "program": "dft", "energy_above_hull_meV_per_atom": 6, "magnetic_order": "none"}, "notes_on_the_results": {"notes": ["By Löwdin's projections, Cu1's d orbitals hold 9.73 electrons, and dxy + dx²−y² − (dxz + dyz)/2 − dz² is −0.01, with z along the axis of Vzz; Cu2's d orbitals hold 9.72 electrons, and dxy + dx²−y² − (dxz + dyz)/2 − dz² is +0.03, with z along the axis of Vzz. These counts move charge from anions to cations, so they compare only between sites with like neighbours, and to about 0.03 electron. A positive imbalance makes Vzz more positive, but uneven p orbitals, which aren't counted, often outweigh it.", "Where the asymmetry is near 1, Vzz's sign and axis say little."]}, "run_times": {"this_property": ["r²SCAN+rVV10 single point with electric field gradients (16 atoms, 120 k-points): 33 s on 16 vCPUs (Intel Xeon).", "r²SCAN+rVV10 single point (16 atoms, 120 k-points): 40 s on 16 vCPUs (Intel Xeon).", "Together these used 19 vCPU-minutes."]}}